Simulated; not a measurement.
{"formula": "Zr5Ru4Zn", "space_group": "P4/mmm", "property": "Bader charges", "method": {"name": "r²SCAN, with Bader's analysis of the density", "program": "our DFT code", "known_error": "In our tests on over 100 crystals, our DFT code's and VASP's mean charges of an element differed by 0.01 e in the median, and by about 0.3 e at most, in perchlorates, where our DFT code's match a calculation with all the electrons."}, "notes": ["Sites are numbered by element in the order of the structure's list, and are given only where an element's atoms differ by 0.05 e or more.", "A Bader charge is not an oxidation state: in a salt it's usually smaller, and in an alloy it also counts how the atoms share the space.", "Our own script averages the atoms' charges, and gives any maximum of the density on a bond between two like atoms of a non-metal or metalloid to those atoms.", "Electrons between the atoms, as in an electride, count as an atom's unless the density has a maximum there."], "values": {"mean_charges_e": {"Zr": 1.49, "Ru": -1.59, "Zn": -1.06}, "charges_of_unlike_sites_e": {"Zr1": 1.56, "Zr2": 1.55, "Zr3": 1.39, "Ru1": -1.56, "Ru2": -1.63}, "mean_basin_volumes_Å3": {"Zr": 13.7, "Ru": 21.9, "Zn": 19.3}}, "structure": {"cell": {"a": 3.267, "c": 16.408}, "sites": [["Zr", "1a", 0, 0, 0], ["Zr", "2g", 0, 0, 0.1985], ["Zr", "2g", 0, 0, 0.3963], ["Ru", "2h", 0.5, 0.5, 0.0991], ["Ru", "2h", 0.5, 0.5, 0.2977], ["Zn", "1d", 0.5, 0.5, 0.5]], "relaxed_in": "r²SCAN", "starting_structure": "a calculated one from the Alexandria database"}, "ground_state": {"method": "r²SCAN", "program": "our DFT code", "energy_above_hull_meV_per_atom": 7, "magnetic_order": "none"}, "run_times": {"this_property": ["Our DFT code, r²SCAN single point with Bader charges (10 atoms, 484 k-points): 24 s on 4 vCPUs (AMD EPYC)."]}}